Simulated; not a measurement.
{"material": "ZrO2 with Sc on 6.25% of the cation sites and compensating vacancies on 1.56% of the O sites, as a (111) film at -3% biaxial strain", "wanted": "its permittivity, stiffness and piezoelectric constants", "series": ["Fluorite oxides with 2 Sc on cation sites and 1 anion vacancy, in a cell of 32 formula units, as a (111) film at -3% strain: the host changes", "ZrO2 with 2 X on cation sites and 1 anion vacancy, in a cell of 32 formula units, as a (111) film at -3% strain: the element X changes", "ZrO2 with 2 Sc on cation sites and 1 anion vacancy, in a cell of 32 formula units, as a (111) film: the strain changes"], "method": "Plane-wave PAW DFT in our DFT code, at 0 K, in a neutral periodic cell of 32 formula units, Zr30Sc2O63, with a smooth cutoff centred at 570 eV (510 in HSE06). Structures were searched with the learned potential PET-MAD, and relaxed on the forces of r²SCAN+rVV10. The cations are in one fixed quasi-random arrangement. Vacancies and guest anions are on the lowest sites that a search of each stress-free phase found. The search for the tetragonal phase leans against forms in which Hf and Zr lose their eighth bond, so such a form can lie lower. The film is a bulk cell with no surfaces, whose plane is held at this strain from the same composition's stress-free polar phase (positive is tensile). It can stretch and shear out of that plane. The other phases are clamped to that plane, each in the lowest of the orientations that fit it best. One that wasn't found may last in an orientation that fits less well. Values in r²SCAN, PBEsol and LDA are each relaxed again in that functional, on its own lattice. Gaps are between the last filled and the first empty level on four k-points that include Γ, after a search for lower electronic states, and HSE06's are on the r²SCAN+rVV10 structures. Optical permittivities and Born charges are by perturbation theory, on k-points that our DFT code refines. The ions' harmonic response, the stiffness and the Berry phases are by finite differences on the k-point (¼, ¼, ¼).", "definitions": "Permittivities are relative and at fixed strain, stiffnesses are at fixed field, and piezoelectric constants are the proper ones. All are those of one domain, with no part from moving walls, hopping defects or a change of phase. Axes 1, 2 and 3 are x, y and z, which lie along or near each cell's a, b and c. In the polar phase a is the long axis, and c points along the polarisation as counted from the fluorite structure. The tetragonal phase has a cell like the fluorite's, and its fourfold axis is that of its largest shift, which is usually a. d33f is along the normal of the film, with the plane across it clamped. A mean is a third of the trace. Stiffnesses are the slopes of the stress in the strained state, and C13 is that of σ3. The effective polar frequency is that at which one vibration with all the Born charges' strength would give the ions' part of the permittivity. The shifts are means along axis 3, for a field or a strain along it, and linearity is tested only there. Coordinations are Hoppe's effective ones.", "known_errors": ["Mean errors of r²SCAN+rVV10 against measurements at room temperature, with marks that were set beforehand: monoclinic and polar fluorites' static permittivity, 17% on 4 values (mark 25%); bulk yttria-stabilised zirconia's static permittivity, 21% on 4 values (mark 20%) and 44% on 1 change with doping, which misses; doped tetragonal and cubic films' static permittivity, 41% on 6 values (mark 25%), which misses; yttria-stabilised zirconia's optical permittivity, 9% on 1 value (mark 10%).", "For HfO2 and its alloys alone, the sizes were off by these amounts: static permittivity −31 to +145% (8 values).", "For ZrO2 and its alloys alone, the sizes were off by these amounts: static permittivity −11 to +27% (6 values); optical permittivity +9% (1 value).", "Laboratories differ by up to about half on these permittivities. Stiffnesses, piezoelectric constants, strained films and uncompensated vacancies weren't checked against measurements.", "Against denser k-meshes, in one or two doped cells, the semilocal permittivities, stiffnesses and e33 moved by 0.2% at most, and the shears' e by under 2%, but the one k-point splits tetragonal HfO2's two equal principal values by up to 6%.", "In 16 polar cells VASP, along our DFT code's patterns of shifts, differed on average by 2.9% in the ions' part of ε33, 3.7% in e33 and 0.6% in C33.", "In 3 doped hafnias, the standard deviation between two or three quasi-random arrangements was 0 to 2% in the monoclinic phase's mean static permittivity, 1 to 5% in the polar one's, 18 to 39% in the tetragonal one's and 7 to 43% in e33.", "In 5 doped zirconias, the standard deviation between two or three quasi-random arrangements was 0 to 1% in the monoclinic phase's mean static permittivity, 1 to 10% in the polar one's, 2 to 7% in the tetragonal one's and 3 to 32% in e33."], "doubts": ["Some of these results are doubtful; see the notes after them."], "phases": {"polar orthorhombic (Pca2₁)": {"mean_static_permittivity": {"r²SCAN+rVV10": 24.1, "r²SCAN": 24.7, "PBEsol": 25.3, "LDA": 24.4}, "static_permittivity_normal_to_the_film": {"r²SCAN+rVV10": 24.8, "r²SCAN": 25.5, "PBEsol": 26.1, "LDA": 24.7}, "static_permittivity_11_22_33": {"r²SCAN+rVV10": [19.8, 23.7, 28.6], "r²SCAN": [20.3, 24.6, 29.2], "PBEsol": [21.0, 25.6, 29.4], "LDA": [19.9, 24.1, 29.2]}, "mean_optical_permittivity": {"r²SCAN+rVV10": 5.02, "r²SCAN": 4.99, "PBEsol": 5.47, "LDA": 5.46}, "e33_C_per_m2": {"r²SCAN+rVV10": -2.47, "r²SCAN": -2.1, "PBEsol": -2.33, "LDA": -2.89}, "e31_C_per_m2": {"r²SCAN+rVV10": -0.61, "r²SCAN": -0.74, "PBEsol": -0.53, "LDA": -0.11}, "e32_C_per_m2": {"r²SCAN+rVV10": -2.2, "r²SCAN": -2.11, "PBEsol": -2.07, "LDA": -2.19}, "e15_C_per_m2": {"r²SCAN+rVV10": -0.04, "r²SCAN": -0.06, "PBEsol": -0.05, "LDA": 0.05}, "e24_C_per_m2": {"r²SCAN+rVV10": 0.8, "r²SCAN": 0.82, "PBEsol": 0.85, "LDA": 0.89}, "d33f_pm_per_V": {"r²SCAN+rVV10": -4.32, "r²SCAN": -4.5, "PBEsol": -4.24, "LDA": -4.15}, "C11_C22_C33_GPa": {"r²SCAN+rVV10": [418, 395, 376], "r²SCAN": [405, 397, 390], "PBEsol": [403, 382, 367], "LDA": [426, 400, 368]}, "C23_C13_C12_GPa": {"r²SCAN+rVV10": [135, 146, 190], "r²SCAN": [138, 140, 180], "PBEsol": [135, 146, 186], "LDA": [140, 166, 208]}, "C44_C55_C66_GPa": {"r²SCAN+rVV10": [83, 90, 124], "r²SCAN": [81, 85, 119], "PBEsol": [77, 84, 118], "LDA": [80, 90, 125]}, "gap_eV": {"r²SCAN+rVV10": 3.75, "r²SCAN": 3.83, "PBEsol": 3.35, "LDA": 3.32, "HSE06": 4.87}, "lattice_constants_A": {"r²SCAN+rVV10": [5.19, 5.006, 5.055], "r²SCAN": [5.204, 5.017, 5.071], "PBEsol": [5.176, 4.997, 5.046], "LDA": [5.133, 4.962, 5.005]}, "what_explains_them_in_r²SCAN+rVV10": {"angles_deg": [87.6, 87.8, 87.9], "volume_per_cation_site_A3": 32.76, "density_g_per_cm3": 6.074, "by_element": {"Sc": {"coordination": 6.3, "bond_A": 2.117, "bader_charge_e": 2.11, "mean_born_charge_e": 3.96, "shift_against_O_pm_per_MV_per_cm": 1.05, "shift_against_O_pm_per_percent_of_strain": -1.7}, "Zr": {"coordination": 6.7, "bond_A": 2.121, "bader_charge_e": 2.68, "mean_born_charge_e": 5.35, "shift_against_O_pm_per_MV_per_cm": 0.99, "shift_against_O_pm_per_percent_of_strain": -1.62}, "O": {"coordination": 3.4, "bond_A": 2.12, "bader_charge_e": -1.34, "mean_born_charge_e": -2.67}}, "mean_stress_in_the_plane_GPa": -12.5, "anions'_mean_polar_shift_A": 0.288, "vacancies'_and_guest_anions'_sites": [{"what": "anion vacancy", "bonded_sites": ["Sc", "Zr", "Zr"], "nearest_dopant_A": 2.0}], "effective_polar_frequency_per_cm": 316, "ions'_part_of_the_permittivity_33": {"linear": 23.7, "between fields of ±1 MV/cm": 23.7}, "with_the_ions_clamped": {"e33_C_per_m2": 0.63, "C33_GPa": 453}, "ions'_part_of_e33_C_per_m2": {"linear": -3.1, "between strains of ±0.5%": -3.11}}}, "tetragonal (P4₂/nmc)": {"orientation": "It has its fourfold axis at about 55° to the film's normal.", "mean_static_permittivity": {"r²SCAN+rVV10": 28.1, "r²SCAN": 26.9, "PBEsol": 28.3, "LDA": 34.5}, "static_permittivity_normal_to_the_film": {"r²SCAN+rVV10": 30.3, "r²SCAN": 27.5, "PBEsol": 30.0, "LDA": 44.6}, "static_permittivity's_principal_values": {"r²SCAN+rVV10": [18.0, 28.8, 37.5], "r²SCAN": [17.8, 29.1, 33.9], "PBEsol": [18.7, 29.4, 36.9], "LDA": [20.6, 29.9, 53.1]}, "mean_optical_permittivity": {"r²SCAN+rVV10": 4.94, "r²SCAN": 4.88, "PBEsol": 5.33, "LDA": 5.5}, "gap_eV": {"r²SCAN+rVV10": 4.28, "r²SCAN": 4.2, "PBEsol": 3.7, "LDA": 3.94, "HSE06": 5.41}, "lattice_constants_A": {"r²SCAN+rVV10": [5.236, 5.1, 5.105], "r²SCAN": [5.282, 5.126, 5.133], "PBEsol": [5.246, 5.106, 5.113], "LDA": [5.105, 5.016, 5.02]}, "share_of_Hf_and_Zr_with_eight_bonds_of_those_that_vacancies_allow": {"r²SCAN+rVV10": 0.38, "r²SCAN": 0.08, "PBEsol": 0.08, "LDA": 0.88}, "what_explains_them_in_r²SCAN+rVV10": {"angles_deg": [86.1, 86.7, 86.5], "volume_per_cation_site_A3": 33.89, "density_g_per_cm3": 5.871, "by_element": {"Sc": {"coordination": 5.9, "bond_A": 2.134, "bader_charge_e": 2.12, "mean_born_charge_e": 3.99, "shift_against_O_pm_per_MV_per_cm": 1.27}, "Zr": {"coordination": 6.4, "bond_A": 2.137, "bader_charge_e": 2.68, "mean_born_charge_e": 5.28, "shift_against_O_pm_per_MV_per_cm": 1.14}, "O": {"coordination": 3.3, "bond_A": 2.138, "bader_charge_e": -1.35, "mean_born_charge_e": -2.64}}, "mean_stress_in_the_plane_GPa": -0.9, "anions'_mean_tetragonal_shift_along_a_b_c_A": [0.29, 0.0, 0.0], "vacancies'_and_guest_anions'_sites": [{"what": "anion vacancy", "bonded_sites": ["Sc", "Zr", "Zr"], "nearest_dopant_A": 2.0}], "effective_polar_frequency_per_cm": 277, "ions'_part_of_the_permittivity_33": {"linear": 27.4, "between fields of ±1 MV/cm": 27.6}}}, "monoclinic (P2₁/c)": {"not_found": "It relaxed to a structure nearer to the tetragonal phase. It ended 0.31 Å rms from the pure tetragonal phase, with 0 atoms over 0.7 Å from its sites, and 36% of the way to the monoclinic phase."}}, "changes": {"from": "ZrO2 with Sc on 6.25% of the cation sites and compensating vacancies on 1.56% of the O sites, as a (111) film at 0% biaxial strain", "the polar phase's static permittivity normal to the film": {"r²SCAN+rVV10": 0.3, "r²SCAN": 0.3, "PBEsol": 0.3, "LDA": 0.4, "methods_agree_on_the_sign": "yes"}, "the polar phase's e33, in C/m²": {"r²SCAN+rVV10": -1.12, "r²SCAN": -0.92, "PBEsol": -1.05, "LDA": -1.4, "methods_agree_on_the_sign": "yes"}, "the polar phase's d33 with its plane clamped, in pm/V": {"r²SCAN+rVV10": -2.82, "r²SCAN": -2.93, "PBEsol": -2.89, "LDA": -3.07, "methods_agree_on_the_sign": "yes"}, "the tetragonal phase's static permittivity normal to the film, with its fourfold axis at about 55° to the film's normal": {"r²SCAN+rVV10": -13.3, "r²SCAN": -21.9, "PBEsol": -16.0, "LDA": 7.5, "methods_agree_on_the_sign": "no"}}, "r²SCAN+rVV10_structure_of_the_polar_phase": {"cell_A": [[10.375, 0.191, 0.226], [0.17, 10.008, 0.226], [0.17, 0.191, 10.107]], "fractional_positions": {"Sc": "0.9860 0.9961 0.9977; 0.7722 0.4711 0.7403", "Zr": "0.9845 0.9928 0.5022; 0.0136 0.7582 0.7570; 0.0167 0.7602 0.2525; 0.9818 0.4935 0.9977; 0.9845 0.4940 0.4995; 0.0165 0.2551 0.7530; 0.0173 0.2575 0.2501; 0.7656 0.9863 0.7506; 0.7677 0.9925 0.2504; 0.7450 0.7668 0.0161; 0.7351 0.7582 0.4993; 0.7648 0.4883 0.2517; 0.7360 0.2595 0.0013; 0.7340 0.2579 0.4991; 0.4883 0.9934 0.9932; 0.4861 0.9968 0.4959; 0.5024 0.7635 0.7425; 0.5149 0.7589 0.2498; 0.4878 0.4927 0.0011; 0.4866 0.4913 0.5003; 0.5177 0.2595 0.7531; 0.5152 0.2584 0.2509; 0.2594 0.9913 0.7488; 0.2646 0.9890 0.2457; 0.2307 0.7615 0.0009; 0.2305 0.7592 0.4996; 0.2650 0.4869 0.7490; 0.2643 0.4894 0.2486; 0.2319 0.2603 0.0026; 0.2331 0.2599 0.4995", "O": "0.8682 0.8568 0.8798; 0.8806 0.8490 0.6271; 0.8705 0.8559 0.3782; 0.8817 0.8529 0.1296; 0.9046 0.5994 0.8241; 0.8145 0.5870 0.5698; 0.9324 0.5887 0.3176; 0.8146 0.5883 0.0735; 0.8741 0.3492 0.8756; 0.8829 0.3482 0.6233; 0.8694 0.3544 0.3756; 0.8824 0.3544 0.1246; 0.9337 0.0841 0.8074; 0.8120 0.0844 0.5680; 0.9332 0.0888 0.3190; 0.8176 0.0898 0.0704; 0.6227 0.8610 0.8699; 0.6306 0.8934 0.6236; 0.6172 0.8926 0.3721; 0.6329 0.9004 0.1237; 0.5685 0.6562 0.5767; 0.6843 0.6613 0.3190; 0.5717 0.6598 0.0614; 0.6230 0.3986 0.8723; 0.6321 0.3900 0.6233; 0.6173 0.3937 0.3733; 0.6329 0.3939 0.1257; 0.6805 0.1521 0.8266; 0.5629 0.1604 0.5672; 0.6836 0.1609 0.3202; 0.5629 0.1614 0.0658; 0.3647 0.8553 0.8725; 0.3782 0.8544 0.6202; 0.3679 0.8530 0.3729; 0.3855 0.8529 0.1198; 0.4426 0.5878 0.8156; 0.3188 0.5908 0.5707; 0.4345 0.5872 0.3152; 0.3175 0.5900 0.0681; 0.3715 0.3547 0.8757; 0.3825 0.3518 0.6245; 0.3696 0.3556 0.3760; 0.3810 0.3522 0.1247; 0.4383 0.0804 0.8079; 0.3132 0.0868 0.5644; 0.4342 0.0860 0.3126; 0.3194 0.0865 0.0622; 0.1164 0.8938 0.8734; 0.1302 0.8938 0.6253; 0.1172 0.8953 0.3740; 0.1341 0.8937 0.1261; 0.1817 0.6564 0.8206; 0.0639 0.6584 0.5726; 0.1840 0.6591 0.3222; 0.0621 0.6609 0.0673; 0.1172 0.3966 0.8725; 0.1332 0.3956 0.6244; 0.1172 0.3935 0.3728; 0.1318 0.3990 0.1239; 0.1894 0.1642 0.8178; 0.0644 0.1605 0.5658; 0.1882 0.1618 0.3157; 0.0675 0.1624 0.0683"}}, "notes_on_the_results": {"doubts": ["In r²SCAN+rVV10, r²SCAN and PBEsol the tetragonal cell has distorted with the cell's own period, and only 8 to 38% of the Hf and Zr that could have eight bonds keep them. That can halve its permittivity. The other methods are in a less distorted form."]}, "run_times": ["one phase's search with PET-MAD, and its r²SCAN+rVV10 relaxations in our DFT code, 6 runs (95 atoms): 505 to 1,779 s each on 4 vCPUs (AMD EPYC).", "one phase's r²SCAN+rVV10 relaxations in our DFT code as a clamped film, with starts and steps from PET-MAD, 3 runs (95 atoms): 144 to 1,357 s each on 8 vCPUs (Intel Xeon).", "r²SCAN+rVV10 relaxations and responses to fields and strains, for 2 phases, in our DFT code (95 atoms): 3,582 s on 16 vCPUs (Intel Xeon).", "the phases relaxed again in r²SCAN, in our DFT code, with steps from PET-MAD (95 atoms): 236 s on 8 vCPUs (Intel Xeon).", "r²SCAN relaxations and responses to fields and strains, for 2 phases, in our DFT code (95 atoms): 1,388 s on 16 vCPUs (Intel Xeon).", "the phases relaxed again in PBEsol, in our DFT code, with steps from PET-MAD (95 atoms): 209 s on 8 vCPUs (Intel Xeon).", "PBEsol relaxations and responses to fields and strains, for 2 phases, in our DFT code (95 atoms): 843 s on 16 vCPUs (Intel Xeon).", "the phases relaxed again in LDA, in our DFT code, with steps from PET-MAD (95 atoms): 118 s on 8 vCPUs (AMD EPYC).", "LDA relaxations and responses to fields and strains, for 2 phases, in our DFT code (95 atoms): 5,955 s on 16 vCPUs (Intel Xeon).", "HSE06 single points in our DFT code, with a search for lower electronic states (95 atoms): 450 s on 16 vCPUs (AMD EPYC)."]}